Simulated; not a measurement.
{"formula": "Sb2TeS2", "space_group": "R3m", "property": "band gap", "method": {"name": "HSE06, without phonons or spin–orbit coupling, but for the values that name the coupling", "program": "dft", "known_error": "In our tests on 150 semiconductors to which it gave 1 to 4 eV, HSE06 missed the measured gap by 0.3 eV on average, and was up to about 1 eV too narrow in ionic ones."}, "notes": ["The change that spin–orbit coupling makes to the gap is from HSE06 made self-consistent with it.", "In our tests on 16 gaps under 4 eV, HSE06 with the coupling was 0.2 eV narrower than measured on average, and it can be 1 eV narrower in an ionic crystal.", "Coordinates of k are in the reciprocal axes of the conventional cell."], "values": {"band_gap_eV": 1.05, "gap_type": "direct", "valence_top_at": "Γ", "conduction_bottom_at": "Γ", "least_direct_gap_eV": 1.05, "band_gap_with_spin_orbit_eV": 0.71, "gap_type_with_spin_orbit": "indirect, but nearly direct", "least_direct_gap_with_spin_orbit_eV": 0.73}, "structure": {"cell": {"a": 4.026, "c": 28.718}, "sites": [["Sb", "3a", 0, 0, 0], ["Sb", "3a", 0, 0, 0.2121], ["Te", "3a", 0, 0, 0.3958], ["S", "3a", 0, 0, 0.6048], ["S", "3a", 0, 0, 0.8312]], "relaxed_in": "r²SCAN+rVV10", "starting_structure": "a calculated one from the Alexandria database"}, "ground_state": {"method": "r²SCAN+rVV10", "program": "dft", "energy_above_hull_meV_per_atom": 43, "band_gap_eV": 0.8, "band_gap_with_spin_orbit_eV": 0.49, "magnetic_order": "none"}, "notes_on_the_results": {"notes": ["The valence bands are as high at a point near k = (0.28, 0, 0.94), to within 0.01 eV."]}, "run_times": {"this_property": ["HSE06 single point with band energies, 2 runs (5 atoms): 13 s (32 k-points, bands at 2 k-points) and 49 s (121 k-points, bands at 6 k-points) on 16 vCPUs.", "HSE06+SOC single point with band energies (5 atoms, 32 k-points, bands at 2 k-points): 39 s on 16 vCPUs (AMD EPYC).", "Together these used 27 vCPU-minutes."]}}